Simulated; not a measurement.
{"formula": "ReBe22", "space_group": "Fd-3m", "property": "electric field gradients and quadrupole couplings", "method": {"name": "r²SCAN", "program": "dft", "known_error": "In our tests on 74 crystals, 83 quadrupole couplings of various elements lay typically 10% from the measured ones, and within 25% four times in five, though small ones can be far off."}, "notes": ["The gradients are for atoms at rest. Vzz is the tensor's principal value of largest size. A coupling is the size of eQVzz/h, for the isotope's tabulated quadrupole moment Q (Stone, IAEA, INDC(NDS)-0833, 2021). A site's number counts its element's sites in the structure's order.", "Spin–orbit coupling is left out, which can move the gradients at and beside Re. In our tests it moved some heavy elements' by next to nothing, and Bi's in Bi₂Se₃ by over half."], "values": {"sites": {"Re": {"Vzz_1e21_V_per_m2": 0.0}, "Be1": {"Vzz_1e21_V_per_m2": -0.66, "asymmetry": 0.0, "Vzz_axis": "along ⟨111⟩ (towards a neighbouring Re)", "isotope": "9Be", "quadrupole_coupling_size_MHz": 0.843, "highest_NQR_line_MHz": 0.422}, "Be2": {"Vzz_1e21_V_per_m2": -0.28, "asymmetry": 0.0, "Vzz_axis": "along ⟨111⟩", "isotope": "9Be", "quadrupole_coupling_size_MHz": 0.358, "highest_NQR_line_MHz": 0.179}, "Be3": {"Vzz_1e21_V_per_m2": -0.21, "asymmetry": 0.69, "Vzz_axis": "along ⟨110⟩ (towards a neighbouring Be)", "isotope": "9Be", "quadrupole_coupling_size_MHz": 0.269, "highest_NQR_line_MHz": 0.144}, "Be4": {"Vzz_1e21_V_per_m2": -0.3, "asymmetry": 0.62, "Vzz_axis": "towards a neighbouring Be", "isotope": "9Be", "quadrupole_coupling_size_MHz": 0.39, "highest_NQR_line_MHz": 0.207}}}, "structure": {"origin_choice": 2, "cell": {"a": 11.484}, "sites": [["Re", "8a", 0.125, 0.125, 0.125], ["Be", "16c", 0, 0, 0], ["Be", "16d", 0.5, 0.5, 0.5], ["Be", "48f", 0.4898, 0.125, 0.125], ["Be", "96g", 0.0595, 0.0595, 0.3243]], "relaxed_in": "r²SCAN", "starting_structure": "a calculated one from the Materials Project"}, "ground_state": {"method": "r²SCAN", "program": "dft", "energy_above_hull_meV_per_atom": 0, "magnetic_order": "none"}, "run_times": {"this_property": ["r²SCAN single point with electric field gradients (46 atoms, 7×7×7 k-mesh): 8 s on 16 vCPUs (AMD EPYC).", "r²SCAN single point with electric field gradients (46 atoms, 5×5×5 k-mesh): 8 s on 4 vCPUs (AMD EPYC).", "Together these used 2.7 vCPU-minutes."]}}